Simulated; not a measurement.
{"series": "Capture at the levels of v_Ga in crystalline InGaZnO₄, with Ga and Zn ordered in rows", "what_changes": "the charge", "about": "These values are gathered from the members' own records, and the series may have further members that aren't given here. A pair of members is compared in the methods that have both. The methods disagree on it if two put it in opposite orders, each by more than any stated margin, and it's otherwise too close to tell if one is within that margin. Signs are counted likewise. A percentage is null where the mean size is within the margin. Agreement between methods doesn't show that they're right.", "quantities": [{"quantity": "the level above the valence band, in eV", "methods_and_checks": ["DFT, in supercells of 120 to 224 sites, with the screened hybrid HSE06, r²SCAN with 1/ε∞ of exact exchange (DD-r²SCAN), the middle-range hybrid HISS and plain r²SCAN. Each has its own band edges and its own curves, along the line between the two charges' minima. A small v is a vacancy. HSE06's levels passed their lab check, missing 55 measured ones, mostly in Si, Ge and GaN, by 0.13 eV on average (10% of the gap), while HISS's and r²SCAN's failed it. HSE06's differences within a host missed by 0.14 eV, nearly their own mean size, its only three in oxides were about 0.4 eV too shallow, and no gate oxide or silicon nitride was checked."], "members": [{"member": "(0/-1)", "note": "-1 is never the stable charge. Its own record has further notes.", "HSE06": 1.87, "DD-r²SCAN": 2.45, "HISS": 2.43, "r²SCAN": 0.82}, {"member": "(-2/-3)", "note": "-2 is never the stable charge. Its own record has further notes.", "HSE06": 1.63, "DD-r²SCAN": 2.31, "HISS": 2.21, "r²SCAN": 0.98}], "agreement": {"margin": 0.03, "all methods": {"on_each_member's_sign": {"disagree": 0}, "on_each_pair's_order": {"agree": 0}}, "DD-r²SCAN against HSE06": {"on_each_member's_sign": {"disagree": 0}, "on_each_pair's_order": {"disagree": 0}, "mean_difference": 0.63, "mean_absolute_difference_as_percent_of_the_mean_size": 36.0, "mean_absolute_difference_in_changes_between_members_as_percent_of_their_mean_size": 41.7}, "HISS against HSE06": {"on_each_member's_sign": {"disagree": 0}, "on_each_pair's_order": {"disagree": 0}, "mean_difference": 0.57, "mean_absolute_difference_as_percent_of_the_mean_size": 32.6, "mean_absolute_difference_in_changes_between_members_as_percent_of_their_mean_size": 8.3}, "r²SCAN against HSE06": {"on_each_member's_sign": {"disagree": 0}, "on_each_pair's_order": {"agree": 0}, "mean_difference": -0.85, "mean_absolute_difference_as_percent_of_the_mean_size": 48.6, "mean_absolute_difference_in_changes_between_members_as_percent_of_their_mean_size": 166.7}}}, {"quantity": "the mean of the two charges' relaxation energies, in eV", "methods_and_checks": ["DFT, in supercells of 120 to 224 sites, with the screened hybrid HSE06, r²SCAN with 1/ε∞ of exact exchange (DD-r²SCAN), the middle-range hybrid HISS and plain r²SCAN. Each has its own band edges and its own curves, along the line between the two charges' minima. A small v is a vacancy. These missed their lab check: 20 in HSE06, mostly in GaN, were too large by 0.17 eV on average (53% of their mean), as an offset and not a factor, though changes within a host were good to 28%."], "members": [{"member": "(0/-1)", "note": "-1 is never the stable charge. Its own record has further notes.", "HSE06": 1.46, "DD-r²SCAN": 1.56, "HISS": 1.63, "r²SCAN": 1.02}, {"member": "(-2/-3)", "note": "-2 is never the stable charge. Its own record has further notes.", "HSE06": 1.03, "DD-r²SCAN": 1.26, "HISS": 1.39, "r²SCAN": 0.4}], "agreement": {"margin": 0.03, "all methods": {"on_each_member's_sign": {"disagree": 0}, "on_each_pair's_order": {"disagree": 0}}, "DD-r²SCAN against HSE06": {"on_each_member's_sign": {"disagree": 0}, "on_each_pair's_order": {"disagree": 0}, "mean_difference": 0.165, "mean_absolute_difference_as_percent_of_the_mean_size": 13.3, "mean_absolute_difference_in_changes_between_members_as_percent_of_their_mean_size": 30.2}, "HISS against HSE06": {"on_each_member's_sign": {"disagree": 0}, "on_each_pair's_order": {"disagree": 0}, "mean_difference": 0.265, "mean_absolute_difference_as_percent_of_the_mean_size": 21.3, "mean_absolute_difference_in_changes_between_members_as_percent_of_their_mean_size": 44.2}, "r²SCAN against HSE06": {"on_each_member's_sign": {"disagree": 0}, "on_each_pair's_order": {"disagree": 0}, "mean_difference": -0.535, "mean_absolute_difference_as_percent_of_the_mean_size": 43.0, "mean_absolute_difference_in_changes_between_members_as_percent_of_their_mean_size": 44.2}}}, {"quantity": "the classical barrier to capturing an electron, in eV, where the level is in the gap and the curves give one under 2.5", "methods_and_checks": ["DFT, in supercells of 120 to 224 sites, with the screened hybrid HSE06, r²SCAN with 1/ε∞ of exact exchange (DD-r²SCAN), the middle-range hybrid HISS and plain r²SCAN. Each has its own band edges and its own curves, along the line between the two charges' minima. A small v is a vacancy. These missed their lab check: half of 16 in HSE06 were 0.12 to 2.3 eV where the measured activation energy is under 0.09, so a high one doesn't show that the real capture is slow."], "members": [{"member": "(0/-1)", "note": "-1 is never the stable charge. Its own record has further notes.", "HSE06": 0.03, "DD-r²SCAN": 0.0, "HISS": 0.0, "r²SCAN": 0.02}, {"member": "(-2/-3)", "note": "-2 is never the stable charge. Its own record has further notes.", "HSE06": 0.0, "DD-r²SCAN": 0.02, "HISS": 0.02, "r²SCAN": 0.08}], "agreement": {"margin": 0.03, "all methods": {"on_each_member's_sign": {"agree": 0, "disagree": 0}, "on_each_pair's_order": {"agree": 0, "disagree": 0}}, "DD-r²SCAN against HSE06": {"on_each_member's_sign": {"agree": 0, "disagree": 0}, "on_each_pair's_order": {"agree": 0, "disagree": 0}, "mean_difference": -0.005, "mean_absolute_difference_as_percent_of_the_mean_size": null, "mean_absolute_difference_in_changes_between_members_as_percent_of_their_mean_size": null}, "HISS against HSE06": {"on_each_member's_sign": {"agree": 0, "disagree": 0}, "on_each_pair's_order": {"agree": 0, "disagree": 0}, "mean_difference": -0.005, "mean_absolute_difference_as_percent_of_the_mean_size": null, "mean_absolute_difference_in_changes_between_members_as_percent_of_their_mean_size": null}, "r²SCAN against HSE06": {"on_each_member's_sign": {"agree": 0, "disagree": 0}, "on_each_pair's_order": {"agree": 0, "disagree": 0}, "mean_difference": 0.035, "mean_absolute_difference_as_percent_of_the_mean_size": null, "mean_absolute_difference_in_changes_between_members_as_percent_of_their_mean_size": null}}}, {"quantity": "the classical barrier to capturing a hole, in eV, where the level is in the gap and the curves give one under 2.5", "methods_and_checks": ["DFT, in supercells of 120 to 224 sites, with the screened hybrid HSE06, r²SCAN with 1/ε∞ of exact exchange (DD-r²SCAN), the middle-range hybrid HISS and plain r²SCAN. Each has its own band edges and its own curves, along the line between the two charges' minima. A small v is a vacancy. These missed their lab check: half of 16 in HSE06 were 0.12 to 2.3 eV where the measured activation energy is under 0.09, so a high one doesn't show that the real capture is slow."], "members": [{"member": "(0/-1)", "note": "-1 is never the stable charge. Its own record has further notes. HSE06's, DD-r²SCAN's, HISS's and r²SCAN's rest on an extended curve.", "HSE06": 0.03, "r²SCAN": 0.0}, {"member": "(-2/-3)", "note": "-2 is never the stable charge. Its own record has further notes. HSE06's, DD-r²SCAN's, HISS's and r²SCAN's rest on an extended curve."}]}]}